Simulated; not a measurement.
{"formula": "CuS2O6F2", "space_group": "P-1", "property": "magnetic ground state among collinear orders", "method": {"name": "r²SCAN+U+rVV10 (U = 3 eV on Cu)", "program": "dft", "known_error": "It can choose the wrong order, or give one to a crystal that really has none, and on three antiferromagnets of divalent Cu in our tests, r²SCAN with a U made the strongest coupling 1.3 to 1.9 times the measured one. Its competing phases and elements may have used one too. Put on one zero, their energies agreed within 0.13 meV per atom in nine of ten, but about one magnetic run in fifty ended in another state."}, "notes": ["The moments are spins alone, and a site's is that within a sphere whose radius is about 0.4 of its atom's shortest bond.", "A label such as O3 counts that element's sites, in the structure's order.", "In our tests on ten oxides and oxychlorides of divalent Cu, the gap in r²SCAN with a U missed measured ones by 0.4 eV on average, and was from 1.0 too narrow to 0.4 too wide.", "With a U, an order of the d orbitals can distort a crystal far more than it really does."], "caution": "Some of these results are doubtful; see the notes after them.", "values": {"magnetic_order": "ferromagnetic", "kind_of_order_is_decided_in_this_method": false, "net_moment_μB_per_formula_unit": 1.0, "magnetisation_T": 0.083, "site_moments_μB": {"Cu": 0.79, "O3": 0.03, "O1": 0.04}, "list_of_orders": [{"order": "spins opposed in all of the Cu–Cu pairs at 4.77 Å, none at 4.93 Å and none at 6.74 Å", "energy_meV_per_magnetic_atom": -0.3}, {"order": "spins opposed in all of the Cu–Cu pairs at 4.77 Å, none at 4.93 Å and all at 6.74 Å", "energy_meV_per_magnetic_atom": -0.3}, {"order": "spins opposed in all of the Cu–Cu pairs at 4.77 Å, all at 4.93 Å and all at 6.74 Å", "energy_meV_per_magnetic_atom": -0.2}, {"order": "spins opposed in all of the Cu–Cu pairs at 4.77 Å, all at 4.93 Å and none at 6.74 Å", "energy_meV_per_magnetic_atom": -0.2}, {"order": "parallel spins", "energy_meV_per_magnetic_atom": 0}]}, "structure": {"cell": {"a": 4.766, "b": 4.928, "c": 6.741, "alpha": 92.16, "beta": 91.14, "gamma": 117.68}, "sites": [["Cu", "1a", 0, 0, 0], ["S", "2i", 0.3395, 0.6746, 0.7682], ["O", "2i", 0.0616, 0.7058, 0.8235], ["O", "2i", 0.3221, 0.3831, 0.8054], ["O", "2i", 0.3621, 0.0558, 0.1743], ["F", "2i", 0.3285, 0.6842, 0.5378]], "relaxed_in": "r²SCAN+U+rVV10 (U = 3 eV on Cu)", "starting_structure": "a calculated one from the Alexandria database"}, "ground_state": {"method": "r²SCAN+U+rVV10", "program": "dft", "energy_above_hull_meV_per_atom": 0}, "notes_on_the_results": {"notes": ["By their coarse meshes of k-points, the list's energies can be several meV off.", "The lowest orders that were compared lie within 1 meV per magnetic atom of each other, so in this method the crystal would order only below about 10 K, if at all, unless other pairs of spins couple more strongly.", "The crystal's relaxation began in space group P-3 with 11 atoms in the primitive cell, and didn't keep that symmetry.", "The magnetic order is undecided, since the lowest states are too close to rank with confidence. One of them has opposed spins and no net moment, and the values are for another.", "No state is clearly lower than this one, of those found from nine collinear starts. The list's distances and energies, per Cu, are from rougher runs with fewer k-points, on the structure relaxed from parallel spins. With the full k-points, and relaxed only where that promised a gain, the best other state lies 0.3 meV per Cu lower. That is so slight that parallel spins are shown by convention. The gap depends on the order: in r²SCAN+U+rVV10 and on the same k-points, another state, with opposed spins and no net moment, has a gap that is 0.13 eV wider. The list leaves out further states, from 0.0 up.", "The electrons with a U may settle in several states, and this is the lowest that a search found in this cell. The orbitals with a U have less symmetry than the starting structure, and the atoms were free to follow. A run that starts from free atoms' orbitals, with high parallel spins, ends instead in a metal. That lies 44 meV per atom above the lowest state that a search of the orbitals finds, with both on a starting guess that a learned potential had relaxed and DFT hadn't."]}}